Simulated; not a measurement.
{"formula": "Pd2CuAl", "space_group": "I4/mmm", "property": "optical response and colour of a metal", "method": {"name": "r²SCAN", "program": "dft", "known_error": "In our tests on 21 metals, its reflectance near 633 nm missed the measured one by 4 percentage points in the median, but by 19 to 28 in copper, TiN and AuAl₂, and in an earlier test by 38 in VN."}, "notes": ["The spectrum is that of independent particles, without local fields or spin–orbit coupling. The free electrons' damping isn't calculated, but taken as 0.1 eV. The transitions between bands are smeared by 0.1 eV, and their lifetimes, which would smooth peaks and dips, are left out.", "A reflectance is a flat surface's at normal incidence, and the colour is that of its mirror reflection in daylight. They and ε are means over polarisations. The film is free-standing and has that mean ε, and the sunlight is AM1.5G. The sphere is far smaller than the wavelength, and a value for a range is a mean over photon energy.", "r²SCAN puts the filled d bands of Cu too high, so any transitions from them begin too low, in a true metal by some tenths of an eV.", "The lowest plasmon is taken as the first energy at which ε₁ rises through zero with an ε₂ under 2, or under 5 if that zero is sharp. The strongest peak of energy loss can lie far higher. Over 8 eV ε₁ often grazes zero, so the plasmon can be many eV wide, and another zero could have counted. Its energy hasn't been tested against measurement."], "structure": {"cell": {"a": 4.025, "c": 6.701}, "sites": [["Pd", "4d", 0, 0.5, 0.25], ["Cu", "2a", 0, 0, 0], ["Al", "2b", 0, 0, 0.5]], "relaxed_in": "r²SCAN", "starting_structure": "a calculated one from the Open Quantum Materials Database"}, "values": {"unscreened_plasma_energy_of_free_electrons_eV": 7.11, "least_unscreened_plasma_energy_over_polarisations_eV": 6.07, "polarisation_of_plasmon_and_onset": "along c", "lowest_plasmon_eV": 16.94, "interband_onset_eV": null, "reflectance_percent": {"450 nm": 53, "550 nm": 57, "633 nm": 61, "650 nm": 62}, "permittivity_at_633_nm": {"ε1": -6.8, "ε2": 15}, "interband_ε2": {"0.5 eV": 18, "0.75 eV": 14, "1 eV": 14, "1.25 eV": 13, "1.5 eV": 13, "2 eV": 14, "3 eV": 8.1, "5 eV": 5.6}, "plasmonic_quality_−ε1/ε2_at_633_nm": 0.47, "colour_CIELAB": {"L*": 81, "a*": 1, "b*": 5, "C*": 5}, "sunlight_absorbed_by_an_opaque_piece_percent": 33, "daylight_through_a_10_nm_film_percent": 32, "width_of_hyperbolic_range_eV": 0.0, "absorption_of_a_small_sphere_in_water_um2_per_um3": {"400 to 700 nm": 24, "700 to 1350 nm": 5.3}, "mean_interband_ε2_from_800_to_2500_nm": 14}, "ground_state": {"method": "r²SCAN", "program": "dft", "energy_above_hull_meV_per_atom": 0, "magnetic_order": "none"}, "notes_on_the_results": {"notes": ["The free electrons' plasma energy is 7.11 eV (6.1 across c and 8.8 along c). The plasmon is given for light polarised along c, where the crystal conducts best. That polarisation's ε₁ first rises through zero at 4.18 eV, but with an ε₂ of 4.9 that is too damped to count as a plasmon. With such a loss a zero counts only if its width is under a fifth of its energy, and this one's width is 2.25 eV. The lowest zero that is sharp, or has little loss, is the plasmon at 16.94 eV.", "For light polarised along c, the ε₂ of the transitions between bands is already over 1 at 0.3 eV, the lowest energy that is looked at, so no onset is given. A clear window, in which it stays under 1 just above the plasmon, is looked for only where the plasmon lies under 5 eV.", "At 633 nm, by axis, ε is −5.0 + 17i across c and −11 + 9.9i along c. Depending on the polarisation, it reflects 57% across c and 69% along c, a contrast of 12 points.", "The absorption of a small sphere of it in water has no strong, clear peak between 0.5 and 5 eV, but rises to 65 μm² per μm³ by 5 eV. The sphere's plasmon needs ε₁ near −3.5 and a small ε₂.", "From 4.96 eV to 5.91 eV, ε₁ is negative for one polarisation and positive for another, and that is the widest of several such stretches. But to count as hyperbolic it has to be larger in size than ε₂ in both, and no such range is 0.05 eV wide. Within that stretch it comes nearest at 5.56 eV, where ε is 1.2 + 5.9i across c and −0.83 + 5.1i along c."]}, "run_times": {"this_property": ["r²SCAN single point with independent-particle optics (4 atoms, 1,152 k-points, 28 empty bands): 7.8 min on 4 vCPUs (AMD EPYC)."]}}